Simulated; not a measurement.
{"step": "MoCl5* → MoCl4* + Cl*", "covered_by": "Mo*, 24 in the cell, or 17.7 a nm²", "face": "Mo₃Si(110)", "about": "Part of a network of reactions for the thermal atomic layer deposition of Mo3Si on itself. The slab was cut from the crystal at rev-vdW-DF2's lattice (a = 4.891 Å), and is 6.7 Å thick, with its lowest 44% of atoms held and Si outermost. In rev-vdW-DF2 it had the lowest surface energy of 15 endings of 5 low-index faces that aren't polar, each in its smallest cell, at chemical potentials midway between those of the film's equilibria with its two neighbouring solids. In rev-vdW-DF2's tests of this slab with Cl, CO and an adatom, a finer k-mesh than the energies' moved an energy of adsorption by up to 0.008 eV (0.5%), a wider cell (where the site was the same) by 0.005 eV (0.3%), and more held layers by 0.05 eV (3.1%), where the percentages are of those energies' mean size.", "method": "Plane-wave PAW DFT in our DFT code. rev-vdW-DF2 made the structures and vibrations, from starts that learned potentials proposed, and r²SCAN+rVV10, optB88-vdW and RPBE are single points on those structures. optB88-vdW is close kin to rev-vdW-DF2, so their agreement shows little. RPBE has no dispersion, so it binds large fragments too weakly, to the slab and to each other. A star marks what is adsorbed. Energies are electronic, with no zero-point energy unless they say so. PET-MAD ran with D3 dispersion. The slab is Mo48Si24, with its lowest 32 atoms held, in a cell of 1.35 nm² by 27.5 Å, with a dipole correction. Its k-mesh is 2×2 shifted for structures and 3×3 shifted for energies, which are extrapolated from a Gaussian smearing of 0.2 eV. Each energy had a search for lower electronic states. rev-vdW-DF2's also tested for a magnet, and the other methods have spin only where it found one. In a bond or a structure the slab's atoms are marked (s) and the layer's (l), and z is from the slab's highest atom under the layer alone. Atoms count as bonded within 1.22 times the sum of their covalent radii plus 0.1 Å, and hollows of different stacking aren't told apart. Wavenumbers are with the slab held still, so by the reduced mass the stretch of a bond to one of its atoms is too low, by up to about half where that atom is much the lighter. The layer is held still too, so the stretch of a heavy atom's bond to one of its light atoms can be several times too low. The layer serves as the surface. Its atoms stay near their places in the lowest arrangement found in which all touch the slab, and none of the slab's moves by over about 1.8 Å. Each energy is taken against that layer alone. Whatever the equation names is added to the whole layer. Whether such a layer would form, or last at a process's temperature, isn't tested here. Each reactant and product is at its lowest found, in a cell of its own with the whole layer.", "the_layer_alone_in_rev-vdW-DF2": {"copies_by_their_bonds": {"Mo to 3 Mo and 3 Si": 8, "Mo to 2 Mo and 2 Si": 8, "Mo to 1 Si": 8}, "contacts_of_bonding_length_between_copies": {"Mo–Mo": 80}}, "search": "The learned potential PET-MAD began 18 scans and 40 guesses with the bonds half made, and refined the lowest. DFT tried 2 of its lowest paths, and a lower one may exist. Moves between sites are taken to be faster than the step.", "known_errors": ["Against 15 barriers of small molecules on Ru, Rh, Ir and NiAl, derived from measurements (three are those of functionals that match molecular beams, one of them RPBE), the mean absolute error was 0.41 eV (46% of the mean size) in rev-vdW-DF2, 0.50 (55%) in r²SCAN+rVV10, 0.35 (39%) in optB88-vdW and 0.16 (18%) in RPBE. On average rev-vdW-DF2 put the 7 from the gas 0.56 eV (77%) too low, the 5 splittings on the surface 0.29 eV (31%) too low and the 3 recombinations 0.28 eV (22%) too high. In rev-vdW-DF2, 29 differences between them of over 0.2 eV (0.87 on average) were 58% off, and 86% had the right sign. So rev-vdW-DF2 missed our pass mark (0.2 eV and 25%, with differences under 50% off and 85% right in sign). RPBE met it. Trends between faces are barely tested. No measured case had a halogen, a precursor or a large ligand, or was on Mo or a silicide.", "In all 26 whole reactions that were checked against tabulated enthalpies (of metal halides, carbonyls and RuO₄), all four methods put the way from the gaseous precursor to the film too far uphill, by a mean 1.6 to 1.9 eV a molecule (47% to 57% of the mean size). Their spread doesn't show this error, and how it's shared among the steps is unknown.", "That check is of clean faces. Among spectators only two values were checked, water's binding among O on Ru and CO's barrier to burning among O on Rh (with 0.44 of a layer, against the measured 0.5), and the mean absolute error was 0.18 eV (20% of the mean size) in rev-vdW-DF2, 0.33 (37%) in r²SCAN+rVV10, 0.18 (21%) in optB88-vdW and 0.27 (30%) in RPBE. These are too few for a pass.", "A lower arrangement may exist. A fragment that is no step's reactant has seldom had such a start.", "Of 161 random states and tops on covered faces, a search twice as long from another seed found one lower by over 0.1 eV for 29 (18%), by 1.12 eV at most, and only a higher one for 25. It found one for 1 of the 2 that had none.", "In 14 random cases with no spin in the narrower cells, VASP's r²SCAN+rVV10 gave the saddles' heights over their two ends within 0.008 eV of this program's on average (1.0% of their mean size), and 0.04 eV at worst."], "outcome": "The top is a saddle that was converged on DFT's forces, with a negative curvature along its mode. DFT relaxations from its two sides gave the structures before and after it. Those could stop at 0.05 eV/Å, so either may be a shelf and no true minimum.", "top_above_the_reactants_eV": {"covered": {"rev-vdW-DF2": 0.06, "r²SCAN+rVV10": 0.06, "optB88-vdW": 0.05, "RPBE": 0.04, "range": "0.02 eV, of values near zero (0.01 eV without RPBE)"}}, "top_above_the_free_molecule_eV": {"covered": {"rev-vdW-DF2": -8.06, "r²SCAN+rVV10": -8.67, "optB88-vdW": -7.94, "RPBE": -5.93, "range": "2.74 eV, 36% of their mean size (0.73 eV without RPBE)", "signs": "agree"}, "clean": {"rev-vdW-DF2": -3.53, "r²SCAN+rVV10": -3.54, "optB88-vdW": -3.5, "RPBE": -1.74}}, "rise_of_the_top_from_the_clean_face_eV": {"rev-vdW-DF2": -4.53, "r²SCAN+rVV10": -5.13, "optB88-vdW": -4.44, "RPBE": -4.18, "range": "0.95 eV, 21% of their mean size (0.69 eV without RPBE)", "signs": "agree"}, "rates": {"about": "By transition-state theory, at kT/h over the highest in free energy of the top and the two sides, with no tunnelling, diffusion or count of equivalent paths. Where two fragments meet, a constant is per site, and is to be multiplied by both coverages. The adsorbate's atoms vibrate harmonically on a rigid slab, with imaginary modes and those under 50 cm⁻¹ raised to that, which understates the entropy of what is loosely bound. They leave out the layer's own vibrations and the entropy of its arrangements. The products apart have no energy here, so no rise to them is counted.", "°C": [200, 300, 400], "forward": {"rev-vdW-DF2_zero_point_change_to_the_top_eV": -0.01, "rev-vdW-DF2_prefactor_over_the_top_at_300_°C_per_s": "4.3e+12", "log10_rate_constant_per_s": {"rev-vdW-DF2": [12.1, 12.2, 12.3], "r²SCAN+rVV10": [12.1, 12.2, 12.3], "optB88-vdW": [12.2, 12.3, 12.4], "RPBE": [12.3, 12.4, 12.5], "range": [0.2, 0.2, 0.2], "range_without_RPBE": [0.1, 0.1, 0.1]}}, "from_the_gas": {"about": "Of an ideal gas that is trapped at every collision, and then either leaves or takes this step, on 15 sites a nm².", "collisions_per_site_and_s_at_10_Pa": [4900.0, 4400.0, 4100.0], "log10_chance_per_collision": {"rev-vdW-DF2": [0.0, 0.0, 0.0], "r²SCAN+rVV10": [0.0, 0.0, 0.0], "optB88-vdW": [0.0, 0.0, 0.0], "RPBE": [0.0, 0.0, 0.0], "range": [0.0, 0.0, 0.0], "range_without_RPBE": [0.0, 0.0, 0.0]}}}, "in_rev-vdW-DF2": {"apart": {"MoCl5*": "Mo to 6 Mo; Cl to 2 Mo (×4)", "Cl*": "Cl to 2 Mo"}, "along_the_path": {"before": {"eV_against_the_top_on_the_structures_mesh": -0.06, "parting_Mo1–Cl3_Å": 2.6, "bonded": "Mo to 6 Mo; Cl to 2 Mo (×4)"}, "top": {"eV_against_the_top_on_the_structures_mesh": 0.0, "parting_Mo1–Cl3_Å": 3.06, "bonded": "Mo to 6 Mo; Cl to 2 Mo (×4)"}, "after": {"eV_against_the_top_on_the_structures_mesh": -2.35, "parting_Mo1–Cl3_Å": 5.55, "bonded": "Mo to 6 Mo; Cl to 2 Mo (×3); Cl to 1 Mo; Cl to 3 Mo"}}, "at_the_top": {"bonds_to_the_slab_Å": {"Mo1–Mo(l)": [2.85, 2.91, 2.97, 2.98, 3.05, 3.11], "Cl2–Mo(l)": [2.44, 2.69], "Cl3–Mo(l)": [2.5, 2.54], "Cl4–Mo(l)": [2.41, 2.72], "Cl6–Mo(l)": [2.43, 2.59]}, "own_bonds_Å": {"Mo1–Cl2": 2.59, "Mo1–Cl4": 2.57, "Mo1–Cl5": 2.37, "Mo1–Cl6": 2.57}, "bader_charge_e": -1.95, "bader_charges_e": {"Mo1": 0.86, "Cl2": -0.56, "Cl3": -0.58, "Cl4": -0.56, "Cl5": -0.54, "Cl6": -0.56}, "work_function_eV": {"the_layer_alone": 4.19, "with_it": 4.97}, "wavenumbers_cm-1": "69i 55 73 87 106 118 138 148 162 172 176 202 207 231 257 261 276 324", "structure_Å": "Mo1 0.00 0.00 3.88; Cl2 0.11 2.58 4.05; Cl3 2.85 1.13 3.93; Cl4 -2.41 -0.57 4.59; Cl5 0.43 0.21 6.20; Cl6 0.09 -2.49 4.51; Mo(l) 1.49 -2.05 2.57; Mo(l) -0.14 2.02 1.70; Mo(l) -1.67 -2.30 2.63; Mo(l) -2.49 0.75 2.57; Mo(l) -0.61 -0.81 1.01; Mo(l) 1.91 0.56 1.68; Mo(l) 2.29 3.24 2.63"}}, "notes": ["MoCl4* has no energy on this layer, as no state was found in which both stay whole.", "Past the top further bonds part, to give MoCl3* + 2 Cl*, so the path doesn't end at the equation's products."], "doubts": ["Some of these results are doubtful; see the notes after them."], "notes_on_the_results": {"doubts": ["In rev-vdW-DF2 2 of 3 starts of MoCl5* didn't stay as they were. The lowest of those became MoCl3* + 2 Cl*, 1.47 eV below the given state, which may be short-lived.", "On PET-MAD 104 of 112 starts of MoCl5* broke up, so it may split as it lands. Its state is only the lowest that stayed whole."]}, "run_times": ["a search for a fragment's layers with the learned potential PET-MAD (100 atoms): 3,486 s on 16 vCPUs (AMD EPYC).", "anneals by molecular dynamics, and relaxations with a learned potential, and not DFT (96 atoms): 92 s on one shared H100.", "relaxations with a learned potential, and not DFT (96 atoms): 1 s on one shared H100.", "rev-vdW-DF2 relaxation of a slab in our DFT code, 4 runs (96 atoms): 214 to 279 s each on 16 vCPUs (AMD EPYC).", "rev-vdW-DF2 single point on a slab in our DFT code, with a search for lower electronic states, 4 runs (96 to 102 atoms): 47 to 1,379 s each on 16 vCPUs (AMD EPYC, Intel Xeon).", "a search for a fragment's poses with the learned potential PET-MAD (102 atoms): 2,915 s on 16 vCPUs (Intel Xeon).", "a search for a step's saddles with the learned potential PET-MAD (102 atoms): 2,390 s on 16 vCPUs (AMD EPYC).", "rev-vdW-DF2 search for a saddle and its ends in our DFT code, with the learned potential PET-MAD choosing the steps (102 atoms): 1,299 s on 16 vCPUs (AMD EPYC).", "r²SCAN+rVV10 single point on a slab in our DFT code, with a search for lower electronic states, 2 runs (96 to 102 atoms): 369 to 383 s each on 16 vCPUs (Intel Xeon).", "optB88-vdW single point on a slab in our DFT code, with a search for lower electronic states, 2 runs (96 to 102 atoms): 85 to 114 s each on 16 vCPUs (AMD EPYC, Intel Xeon).", "RPBE single point on a slab in our DFT code, with a search for lower electronic states, 2 runs (96 to 102 atoms): 61 to 128 s each on 16 vCPUs (AMD EPYC, Intel Xeon).", "rev-vdW-DF2 force constants of an adsorbate by finite differences in our DFT code (102 atoms): 850 s on 16 vCPUs (AMD EPYC)."]}